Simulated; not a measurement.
{"material": "CaZr₀.₇₅Ti₀.₂₅O₃/LaAl₀.₇₅In₀.₂₅O₃ on LaAl₀.₇₅In₀.₂₅O₃(001)", "family": "junctions of perovskite oxides", "design": {"substrate": "LaAl0.75In0.25O3", "face": "001", "first": "CaZr0.75Ti0.25O3", "second": "LaAl0.75In0.25O3"}, "junction": "CaZr₀.₇₅Ti₀.₂₅O₃/LaAl₀.₇₅In₀.₂₅O₃ on LaAl₀.₇₅In₀.₂₅O₃(001)", "structure": "perovskite", "substrate": "LaAl₀.₇₅In₀.₂₅O₃", "face": "(001)", "method": {"program": "dft", "version": "0.2.0 for most permittivities and relaxations of superlattices", "settings": "PAW at 520 eV. Each layer is relaxed in r²SCAN as a strained bulk crystal. Its band edges are those of a dielectric-dependent hybrid, which is PBE0 with its share of exact exchange set once to the inverse of the layer's electronic permittivity in r²SCAN. r²SCAN adds the shifts from a finer k-mesh and from spin–orbit coupling. The potentials at the atoms of an r²SCAN superlattice line up the two layers, whose middles are held while the interfaces relax, and the barriers are the mean of its two interfaces'."}, "check_against_measurements": {"summary": "The barrier for holes was compared with five measured junctions (Schafranek et al., 2011; Treske et al., 2015; Baniecki et al., 2017; Kim et al., 2019; Hoffmann et al., 2026), which are too few for a verdict. Two of the five are photoemission values that their authors think 0.3 and 0.4 eV too small, and two more junctions were left out since laboratories disagree. Its mean error was 0.58 eV in a value, more than the measured values' mean size of 0.34 eV, and 0.43 eV in a change between two junctions, which beats predicting no change (0.73 eV) only through one of the five. Two barriers calculated as 1.1 eV were measured as 0.16 and 0.30 eV, and one calculated as −0.54 eV as 0.15 eV. HSE06, which hadn't been chosen beforehand, did better on the same five, with 0.37 eV in a value and 0.16 eV in a change. The barrier for electrons did worse than predicting no change, with a mean error of 1.2 eV on six junctions, whose values were derived from valence offsets and gaps, or from tunnelling fits that their authors call underestimates (Kim et al., 2017 and 2019; Cho et al., 2021). Alloys and the gaps are unchecked.", "properties": {"barrier for holes": {"bar": "missed, with too few cases, an error in a change of 0.43 eV, against a bar of 0.35 and 0.73 for predicting no change, and an error in a value of 0.58 eV, against a bar of 0.17", "least_change_taken_as_resolved": "0.75 eV"}}, "failed": {"barrier for electrons": "an error in a change of 0.83 eV, against a bar of 0.13 and 0.27 for predicting no change"}}, "warnings": "An alloy is one small ordered cell, the interfaces are undoped, and the atoms don't vibrate. Whether a layer could be grown, or would relax its strain, separate or take another structure, is untested. Each bulk layer keeps a centre of inversion, so a ferroelectric is calculated unpolarised. The superlattice's free planes can polarise. In five junctions with a titanate, barring their moves in the plane changed the r²SCAN line-up by up to 0.05 eV. Relaxed in the DFT code's r²SCAN, eleven alloys' lattice constants lay from 0.1% below to 0.8% above the interpolated ones, so an alloy's strains can be out by that much. Two B cations in equal amounts are in rock-salt order, whose gap may be far from a random alloy's. The layers share an AO plane at one interface and a BO₂ plane at the other, and the barriers are the mean of the two. Those planes leave no charge even where the cations' valences differ, so any electron gas is left out.", "definitions": "The barrier for electrons is the second layer's conduction edge less the first's, and that for holes is the first's valence edge less the second's. Of the four methods, the last is the result, and the only one that the check against measurements speaks of. The substrate only sets the lattice in the plane. Strain is positive under tension, against a lattice that in an alloy is interpolated linearly between calculated ones.", "barriers_from_the_first_layer_into_the_second_eV": {"r²SCAN": {"electrons": 1.371, "holes": -0.127}, "HSE06": {"electrons": 1.214, "holes": -0.099}, "dielectric-dependent hybrid": {"electrons": 1.256, "holes": -0.046}, "that hybrid with spin–orbit coupling": {"electrons": 1.262, "holes": -0.043}}, "calculated_alignment": "between straddling and staggered, as one barrier is under 0.1 eV", "layers": [{"material": "CaZr₀.₇₅Ti₀.₂₅O₃", "is_an_ordered_model_of_an_alloy": true, "strains_along_the_cell_vectors_in_the_plane_percent": [-2.18, -2.18], "principal_strains_in_the_plane_percent": [-2.18, -2.18], "strain_along_the_growth_percent": 1.65, "mean_bonds_A": {"Zr–O": 2.077, "Ti–O": 1.97}, "mean_B_O_B_angles_degrees": {"in the plane": 145.6, "across the plane": 149.1}, "electronic_permittivity_r2scan": 4.56, "share_of_exact_exchange": 0.22, "orbitals_of_the_edges_r2scan": {"valence": {"O 2p": 0.988, "Zr 4p": 0.01}, "conduction": {"O 2p": 0.031, "Zr 4d": 0.257, "Ti 3d": 0.707}}, "gap_eV": {"r²SCAN": 3.448, "HSE06": 4.622, "dielectric-dependent hybrid": 5.077, "that hybrid with spin–orbit coupling": 5.071}, "structure_before_relaxing_A": {"symbols": ["O", "O", "O", "O", "O", "O", "O", "O", "O", "O", "O", "O", "Zr", "Zr", "Zr", "Ti", "Ca", "Ca", "Ca", "Ca"], "cell": [[5.482, 0.0, 0.0], [0.0, 5.482, 0.0], [0.0, 0.0, 8.030355]], "positions": [[1.23345, 1.50755, -0.200765], [3.97445, 1.23345, 0.200765], [1.50755, 4.24855, -0.200765], [4.24855, 3.97445, 0.200765], [0.274091, 0.0, 2.007589], [2.466909, 2.741, 2.007589], [1.23345, 1.50755, 4.215943], [3.97445, 1.23345, 3.814412], [1.50755, 4.24855, 4.215943], [4.24855, 3.97445, 3.814412], [-0.274091, 0.0, 6.022766], [3.015091, 2.741, 6.022766], [0.0, 0.0, 0.0], [2.741, 2.741, 0.0], [0.0, 0.0, 4.015177], [2.741, 2.741, 4.015177], [2.741, 0.0, 2.007589], [0.0, 2.741, 2.007589], [2.741, 0.0, 6.022766], [0.0, 2.741, 6.022766]]}, "structure_after_relaxing_A": {"symbols": ["O", "O", "O", "O", "O", "O", "O", "O", "O", "O", "O", "O", "Zr", "Zr", "Zr", "Ti", "Ca", "Ca", "Ca", "Ca"], "cell": [[5.482, 0.0, 0.0], [0.0, 5.482, 0.0], [0.026002, 0.053484, 8.055468]], "positions": [[1.050379, 1.767053, 7.595554], [3.764078, 1.029654, 0.45145], [1.743924, 4.50583, 7.604018], [4.457623, 3.768431, 0.459913], [0.547207, 0.204259, 2.023865], [2.234553, 2.924426, 2.087853], [1.176202, 1.695231, 4.421193], [3.812753, 1.178711, 3.642281], [1.695249, 4.356773, 4.413187], [4.3318, 3.840253, 3.634274], [4.960795, -0.150775, 6.031602], [3.273449, 2.611058, 5.967615], [-0.0, 0.0, 0.0], [2.741, 2.741, -0.0], [0.013001, 0.026742, 4.027734], [2.754001, 2.767742, 4.027734], [2.801222, -0.252567, 2.093143], [-0.047951, 2.517938, 2.08398], [2.70678, 0.306051, 5.962324], [0.073953, 3.017547, 5.971487]]}}, {"material": "LaAl₀.₇₅In₀.₂₅O₃", "is_an_ordered_model_of_an_alloy": true, "strains_along_the_cell_vectors_in_the_plane_percent": [0.0, 0.0], "principal_strains_in_the_plane_percent": [0.0, 0.0], "strain_along_the_growth_percent": 0.53, "mean_bonds_A": {"In–O": 2.11, "Al–O": 1.924}, "mean_B_O_B_angles_degrees": {"in the plane": 160.4, "across the plane": 162.8}, "electronic_permittivity_r2scan": 4.39, "share_of_exact_exchange": 0.228, "orbitals_of_the_edges_r2scan": {"valence": {"O 2p": 0.929, "La 5p": 0.01, "La 5d": 0.048, "La 4f": 0.008}, "conduction": {"O 2s": 0.041, "O 2p": 0.052, "La 5d": 0.678, "La 4f": 0.228}}, "gap_eV": {"r²SCAN": 4.692, "HSE06": 5.737, "dielectric-dependent hybrid": 6.287, "that hybrid with spin–orbit coupling": 6.29}, "structure_before_relaxing_A": {"symbols": ["O", "O", "O", "O", "O", "O", "O", "O", "O", "O", "O", "O", "In", "Al", "Al", "Al", "La", "La", "La", "La"], "cell": [[5.482, 0.0, 0.0], [0.0, 5.482, 0.0], [0.0, 0.0, 7.752]], "positions": [[1.23345, 1.50755, -0.193818], [3.97445, 1.23345, 0.193818], [1.50755, 4.24855, -0.193818], [4.24855, 3.97445, 0.193818], [0.274075, 0.0, 1.938], [2.466925, 2.741, 1.938], [1.23345, 1.50755, 4.069818], [3.97445, 1.23345, 3.682182], [1.50755, 4.24855, 4.069818], [4.24855, 3.97445, 3.682182], [-0.274075, 0.0, 5.814], [3.015075, 2.741, 5.814], [0.0, 0.0, 0.0], [2.741, 2.741, 0.0], [0.0, 0.0, 3.876], [2.741, 2.741, 3.876], [2.741, 0.0, 1.938], [0.0, 2.741, 1.938], [2.741, 0.0, 5.814], [0.0, 2.741, 5.814]]}, "structure_after_relaxing_A": {"symbols": ["O", "O", "O", "O", "O", "O", "O", "O", "O", "O", "O", "O", "In", "Al", "Al", "Al", "La", "La", "La", "La"], "cell": [[5.482, 0.0, 0.0], [0.0, 5.482, 0.0], [0.006728, -0.07141, 7.793301]], "positions": [[1.178833, 1.672979, 7.587232], [3.732974, 1.163854, 0.211452], [1.755754, 4.246736, 7.58185], [4.309895, 3.737611, 0.206069], [0.295246, -0.038739, 2.084564], [2.45279, 2.77045, 1.986646], [1.424428, 1.296581, 4.079708], [4.154757, 1.386376, 3.678898], [1.33397, 4.024214, 4.114403], [4.0643, 4.114008, 3.713593], [5.193482, -0.032671, 5.708737], [3.035938, 2.64014, 5.806655], [0.0, -0.0, -0.0], [2.741, 2.741, -0.0], [0.003364, -0.035705, 3.896651], [2.744364, 2.705295, 3.896651], [2.74565, -0.079608, 2.01709], [0.009006, 2.685808, 2.018994], [2.743078, 0.008198, 5.776211], [-0.002278, 2.724782, 5.774307]]}}], "superlattice": {"thicknesses_A": {"CaZr₀.₇₅Ti₀.₂₅O₃": 22.2, "LaAl₀.₇₅In₀.₂₅O₃": 25.3}, "atoms_held": [1, 3, 6, 8, 11, 14, 17, 20, 23, 26, 29, 31, 34, 36, 39, 42, 45, 48, 51, 53, 56, 59, 63, 66, 70, 73, 76, 79, 82, 85, 89, 92, 95, 98, 102, 105, 108, 111, 115, 118], "structure_before_relaxing_A": {"symbols": ["O", "O", "O", "O", "O", "O", "O", "O", "O", "O", "O", "O", "O", "O", "O", "O", "O", "O", "O", "O", "O", "O", "O", "O", "O", "O", "O", "O", "O", "O", "O", "O", "O", "Zr", "Zr", "Zr", "Zr", "Zr", "Zr", "Zr", "Zr", "Ti", "Ti", "Ti", "Ca", "Ca", "Ca", "Ca", "Ca", "Ca", "Ca", "Ca", "Ca", "Ca", "Ca", "O", "O", "O", "O", "O", "O", "O", "O", "O", "O", "O", "O", "O", "O", "O", "O", "O", "O", "O", "O", "O", "O", "O", "O", "O", "O", "O", "O", "O", "O", "O", "O", "O", "O", "O", "O", "O", "O", "O", "In", "In", "In", "Al", "Al", "Al", "Al", "Al", "Al", "Al", "Al", "Al", "Al", "La", "La", "La", "La", "La", "La", "La", "La", "La", "La", "La", "La", "La"], "cell": [[5.482, 0.0, 0.0], [0.0, 5.482, 0.0], [0.093372, -0.085002, 47.480765]], "positions": [[1.117748, 1.628567, 47.020852], [1.050379, 1.767053, 7.595554], [1.076381, 1.820537, 15.651022], [3.79008, 1.083138, 8.506918], [3.816082, 1.136622, 16.562386], [1.811294, 4.367344, 47.029316], [1.743924, 4.50583, 7.604018], [1.769926, 4.559314, 15.659486], [4.483625, 3.821915, 8.515381], [4.509627, 3.875399, 16.570849], [0.547207, 0.204259, 2.023865], [0.573209, 0.257743, 10.079333], [0.599211, 0.311227, 18.134801], [2.234553, 2.924426, 2.087853], [2.260555, 2.97791, 10.143321], [2.286557, 3.031394, 18.198789], [1.176202, 1.695231, 4.421193], [1.202204, 1.748715, 12.476661], [1.228206, 1.802199, 20.532129], [3.812753, 1.178711, 3.642281], [3.838755, 1.232195, 11.697749], [3.864757, 1.285679, 19.753217], [1.695249, 4.356773, 4.413187], [1.721251, 4.410257, 12.468655], [1.747253, 4.463741, 20.524123], [4.3318, 3.840253, 3.634274], [4.357802, 3.893737, 11.689742], [4.383804, 3.947221, 19.74521], [4.960795, 5.331225, 6.031602], [4.986797, 5.384709, 14.08707], [3.273449, 2.611058, 5.967615], [3.299451, 2.664542, 14.023083], [3.325453, 2.718026, 22.078551], [-0.0, -0.0, 0.0], [0.026002, 0.053484, 8.055468], [0.052004, 0.106968, 16.110936], [2.767002, 2.794484, 8.055468], [2.793004, 2.847968, 16.110936], [0.013001, 0.026742, 4.027734], [0.039003, 0.080226, 12.083202], [0.065005, 0.13371, 20.13867], [2.754001, 2.767742, 4.027734], [2.780003, 2.821226, 12.083202], [2.806005, 2.87471, 20.13867], [2.801222, 5.229433, 2.093143], [2.827224, 5.282917, 10.148611], [2.853226, 5.336401, 18.204079], [5.434049, 2.517938, 2.08398], [5.460051, 2.571422, 10.139448], [5.486053, 2.624906, 18.194916], [2.70678, 0.306051, 5.962324], [2.732782, 0.359535, 14.017792], [0.073953, 3.017547, 5.971487], [0.099955, 3.071031, 14.026955], [0.125957, 3.124515, 22.082423], [1.245293, 1.873618, 23.894793], [1.252021, 1.802208, 31.688094], [1.258749, 1.730798, 39.481395], [3.806162, 1.293083, 24.312314], [3.81289, 1.221673, 32.105615], [3.819618, 1.150263, 39.898916], [3.732974, 1.163854, 0.211452], [1.822214, 4.447375, 23.889411], [1.828942, 4.375965, 31.682712], [1.83567, 4.304555, 39.476013], [4.383083, 3.86684, 24.306931], [4.389811, 3.79543, 32.100232], [4.396539, 3.72402, 39.893533], [4.309895, 3.737611, 0.206069], [0.368434, 0.09049, 26.185426], [0.375162, 0.01908, 33.978727], [0.38189, -0.05233, 41.772028], [2.525978, 2.899679, 26.087508], [2.532706, 2.828269, 33.880809], [2.539434, 2.756859, 41.67411], [1.497616, 1.42581, 28.18057], [1.504344, 1.3544, 35.973871], [1.511072, 1.28299, 43.767172], [4.227945, 1.515605, 27.77976], [4.234673, 1.444195, 35.573061], [4.241401, 1.372785, 43.366362], [1.407158, 4.153443, 28.215265], [1.413886, 4.082033, 36.008566], [1.420614, 4.010623, 43.801867], [4.137488, 4.243237, 27.814455], [4.144216, 4.171827, 35.607756], [4.150944, 4.100417, 43.401057], [5.259942, 0.167968, 22.016298], [5.26667, 0.096558, 29.809599], [5.273398, 0.025148, 37.6029], [5.280126, -0.046262, 45.396201], [3.109126, 2.769369, 29.907517], [3.115854, 2.697959, 37.700818], [3.122582, 2.626549, 45.494119], [0.073188, 0.129229, 24.100862], [0.079916, 0.057819, 31.894163], [0.086644, -0.013591, 39.687464], [2.814188, 2.870229, 24.100862], [2.820916, 2.798819, 31.894163], [2.827644, 2.727409, 39.687464], [2.741, 2.741, -0.0], [0.076552, 0.093524, 27.997513], [0.08328, 0.022114, 35.790814], [0.090008, -0.049296, 43.584115], [2.817552, 2.834524, 27.997513], [2.82428, 2.763114, 35.790814], [2.831008, 2.691704, 43.584115], [2.818838, 0.049621, 26.117952], [2.825566, -0.021789, 33.911253], [2.832294, 5.388801, 41.704554], [0.082194, 2.815037, 26.119856], [0.088922, 2.743627, 33.913157], [0.09565, 2.672217, 41.706458], [2.809538, 0.208837, 22.083772], [2.816266, 0.137427, 29.877073], [2.822994, 0.066017, 37.670374], [2.829722, -0.005393, 45.463675], [0.07091, 2.854011, 29.875169], [0.077638, 2.782601, 37.66847], [5.566366, 2.711191, 45.461771]]}, "structure_after_relaxing_A": {"symbols": ["O", "O", "O", "O", "O", "O", "O", "O", "O", "O", "O", "O", "O", "O", "O", "O", "O", "O", "O", "O", "O", "O", "O", "O", "O", "O", "O", "O", "O", "O", "O", "O", "O", "Zr", "Zr", "Zr", "Zr", "Zr", "Zr", "Zr", "Zr", "Ti", "Ti", "Ti", "Ca", "Ca", "Ca", "Ca", "Ca", "Ca", "Ca", "Ca", "Ca", "Ca", "Ca", "O", "O", "O", "O", "O", "O", "O", "O", "O", "O", "O", "O", "O", "O", "O", "O", "O", "O", "O", "O", "O", "O", "O", "O", "O", "O", "O", "O", "O", "O", "O", "O", "O", "O", "O", "O", "O", "O", "O", "In", "In", "In", "Al", "Al", "Al", "Al", "Al", "Al", "Al", "Al", "Al", "Al", "La", "La", "La", "La", "La", "La", "La", "La", "La", "La", "La", "La", "La"], "cell": [[5.482, 0.0, 0.0], [0.0, 5.482, 0.0], [0.093372, -0.085002, 47.480765]], "positions": [[1.325009, 1.552211, 47.180642], [1.050379, 1.767053, 7.595554], [1.084397, 1.820898, 15.629434], [3.79008, 1.083138, 8.506918], [3.83828, 1.148397, 16.57044], [1.714422, 4.168615, 47.20944], [1.743924, 4.50583, 7.604018], [1.780062, 4.563272, 15.661807], [4.483625, 3.821915, 8.515381], [4.510063, 3.88764, 16.565673], [0.503949, 0.197314, 2.037151], [0.573209, 0.257743, 10.079333], [0.631841, 0.339273, 18.100863], [2.282816, 2.884795, 2.025812], [2.260555, 2.97791, 10.143321], [2.282273, 3.016901, 18.179405], [1.156016, 1.697387, 4.389406], [1.202204, 1.748715, 12.476661], [1.223693, 1.817968, 20.5586], [3.781651, 1.152096, 3.61047], [3.838755, 1.232195, 11.697749], [3.867232, 1.275951, 19.773769], [1.6812, 4.353079, 4.360599], [1.721251, 4.410257, 12.468655], [1.799952, 4.506069, 20.432997], [4.334242, 3.830318, 3.59204], [4.357802, 3.893737, 11.689742], [4.389062, 3.957386, 19.700641], [4.949071, 5.325975, 6.030541], [4.986797, 5.384709, 14.08707], [3.265934, 2.605284, 5.955587], [3.299451, 2.664542, 14.023083], [3.271056, 2.803364, 22.057914], [-0.010487, -0.002234, 0.100412], [0.026002, 0.053484, 8.055468], [0.058426, 0.109819, 16.08873], [2.767002, 2.794484, 8.055468], [2.794258, 2.843898, 16.111116], [-0.019195, 0.036046, 4.048911], [0.039003, 0.080226, 12.083202], [0.087045, 0.111281, 20.063453], [2.737696, 2.76761, 3.943535], [2.780003, 2.821226, 12.083202], [2.810207, 2.865697, 20.150787], [2.775588, 5.237129, 2.003796], [2.827224, 5.282917, 10.148611], [2.869699, 5.314542, 18.181709], [5.428953, 2.570231, 1.997762], [5.460051, 2.571422, 10.139448], [5.488389, 2.626189, 18.16848], [2.688011, 0.313761, 5.938405], [2.732782, 0.359535, 14.017792], [0.065126, 3.006458, 5.959756], [0.099955, 3.071031, 14.026955], [0.10924, 3.053633, 22.264157], [1.313854, 1.827827, 23.820853], [1.252021, 1.802208, 31.688094], [1.260377, 1.733377, 39.487736], [3.850302, 1.336453, 24.398422], [3.81289, 1.221673, 32.105615], [3.823118, 1.155486, 39.915971], [3.810597, 1.211691, 0.294305], [1.805824, 4.413544, 23.907752], [1.828942, 4.375965, 31.682712], [1.837176, 4.305675, 39.485173], [4.335766, 3.916077, 24.441947], [4.389811, 3.79543, 32.100232], [4.394376, 3.728848, 39.91536], [4.246862, 3.840202, 0.305622], [0.395168, 0.121941, 26.208927], [0.375162, 0.01908, 33.978727], [0.396423, -0.029179, 41.794846], [2.483937, 2.870539, 26.12161], [2.532706, 2.828269, 33.880809], [2.533674, 2.760885, 41.705689], [1.474654, 1.440108, 28.233265], [1.504344, 1.3544, 35.973871], [1.483386, 1.319227, 43.821995], [4.203195, 1.488509, 27.803354], [4.234673, 1.444195, 35.573061], [4.223794, 1.351449, 43.390851], [1.425247, 4.170069, 28.235206], [1.413886, 4.082033, 36.008566], [1.44866, 4.054865, 43.842378], [4.157579, 4.212793, 27.812565], [4.144216, 4.171827, 35.607756], [4.185803, 4.089676, 43.411458], [5.149696, -0.050681, 22.069767], [5.254132, 0.073099, 29.819528], [5.273398, 0.025148, 37.6029], [5.272311, -0.054704, 45.471076], [3.112921, 2.774543, 29.920567], [3.115854, 2.697959, 37.700818], [3.173372, 2.642255, 45.51828], [0.075831, 0.136586, 24.125641], [0.079916, 0.057819, 31.894163], [0.089199, -0.012408, 39.699223], [2.820801, 2.880914, 24.18324], [2.820916, 2.798819, 31.894163], [2.827848, 2.728877, 39.696631], [2.710231, 2.737722, 0.103735], [0.082796, 0.09187, 28.01413], [0.08328, 0.022114, 35.790814], [0.084558, -0.042664, 43.61816], [2.806262, 2.824981, 28.020763], [2.82428, 2.763114, 35.790814], [2.843861, 2.704599, 43.622817], [2.829289, 0.03107, 26.150771], [2.825566, -0.021789, 33.911253], [2.838513, 5.384849, 41.723725], [0.063153, 2.798277, 26.142621], [0.088922, 2.743627, 33.913157], [0.096239, 2.664812, 41.724647], [2.778806, 0.342866, 22.225048], [2.816044, 0.139994, 29.888583], [2.822994, 0.066017, 37.670374], [2.808551, 0.025653, 45.503181], [0.067933, 2.86189, 29.882673], [0.077638, 2.782601, 37.66847], [5.578051, 2.726216, 45.482503]]}}, "run_times": ["r²SCAN relaxation of a strained layer in the DFT code, 4 runs (20 atoms): 32 to 73 s each on 16 vCPUs (AMD EPYC, Intel Xeon).", "r²SCAN bands and permittivity of a strained layer in the DFT code, 2 runs (20 atoms): 111 to 128 s each on 16 vCPUs (AMD EPYC, Intel Xeon).", "r²SCAN, HSE06, dielectric-dependent hybrid and spin–orbit levels of a strained layer in the DFT code, 2 runs (20 atoms): 124 to 180 s each on 16 vCPUs (AMD EPYC).", "r²SCAN relaxation of the superlattice (120 atoms): 336 s on 16 vCPUs (AMD EPYC)."]}